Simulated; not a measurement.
{"material": "amorphous SiO₂/largely crystalline HfO₂ with an oxide layer of 50% Rb and 50% Tb", "family": "dipole layers between amorphous silica and largely crystalline hafnia", "design": {"dopant": "Rb", "codopant": "Tb", "share": 50}, "added_cations_1e14_per_cm2": {"Rb": 3.63, "Tb": 3.63}, "method": "Learned potentials made this structure. NEP89 quenched the two films, and PET-MAD relaxed them, and then, with every mass set to 25 u, melted the middle of the stack at 5000 K, held it at 3200 K for 4.5 ps, cooled it to 1400 K in 9 ps and then to 100 K, and relaxed it. r²SCAN in our DFT code at 500 eV (PAW, Γ point, dipole correction) then relaxed it for up to 12 steps, towards 0.12 eV/Å. Atoms tagged 0 stayed where the potentials put them, and those tagged 2 moved as one body. The undoped stacks' and crystalline oxides' values were calculated beforehand in our DFT code, with the same PAW files. A threshold shift is the vacuum step of a blank, which is the same stack with a layer of HfO₂, less this stack's. The learned potential is poor for open 4f shells, so it melted Y in place of Tb, and only the DFT relaxation tells the two apart. There Tb is trivalent, with its 4f electrons held in the core, so their levels are left out of the gap.", "check_against_measurements": "This method missed its check: for six elements, differences between mean shifts were 0.32 V off, where 0.25 was allowed and predicting no change gives 0.44. That supports a large change's direction, and not its size. The other quantities are unchecked. No measured shift was compared for Rb. No measured shift was compared for Tb.", "limits": "There is no silicon channel, gate metal or fixed charge, and the layer was put at the interface by hand. The potentials have no explicit long-range electrostatics. PET-MAD's energies favour large dipoles more than r²SCAN's do, so it probably exaggerates differences between layers. The slab's free faces can set its gap. The melt's height is fixed by an assumed volume for each oxide, which the added thickness mostly repeats.", "note": "This is one small glass. Its step scatters from glass to glass by 0.6 to 1.2 V, depending on the layer, so only the mean of many is a prediction. A state's shares are as our DFT code divides it among the atoms, and another division would give other shares.", "caution": "Some of these results are doubtful; see the notes after them.", "zero_of_the_shifts": "The blank only adds HfO₂ to HfO₂, which should shift nothing, yet its vacuum step lies 0.26 ± 0.05 V from that of the stack with no layer, for an unknown cause. So the zero of these shifts is unsure by about that much, and those from the blank were mostly more negative than the measured ones.", "threshold_shift_of_all_cells_V": {"mean": -1.155, "standard_error": 0.095, "cells": 125, "mean_from_the_stack_with_no_layer": -0.887}, "r2SCAN": {"vacuum_step_hafnia_less_silica_eV": -0.037, "slab_gap_eV": 4.05, "highest_filled_state_shares": {"O": 0.93, "Si": 0.0, "Hf": 0.03, "Tb": 0.02, "Rb": 0.01}, "lowest_empty_state_shares": {"O": 0.69, "Si": 0.17, "Hf": 0.02, "Tb": 0.06, "Rb": 0.06}, "threshold_shift_V": -1.859, "largest_force_left_eV_per_angstrom": 0.107, "dopants": {"Rb": {"effective_coordination_number": 5.88, "oxygen_bond_angstrom": 2.925, "share_of_its_oxygens_on_Si": 0.58, "share_of_its_oxygens_on_Hf": 0.46}, "Tb": {"effective_coordination_number": 4.68, "oxygen_bond_angstrom": 2.213, "share_of_its_oxygens_on_Si": 0.56, "share_of_its_oxygens_on_Hf": 0.44}}, "Si_O_Si_bridges": 44, "oxygens_on_one_Si": 8, "O_O_bonds": 0}, "structure_from_the_learned_potentials": {"cell_angstrom": [10.5, 10.5, 29.0], "elements": "O O O O Si Si O Si Si Si Si O O Si O O O O Si O O O Si O O O Si Si O Si Si Si Si O O O O Si O O O Si O Si O O O O Si O O O O O O Si Si O Si O O O O O Si O O O O Si O O Hf O O O O O O O O O O O O O O Hf O Hf O Hf O O Hf O O O O O Hf Hf O Hf O O O O O Hf O Hf Hf Hf O Hf O Hf O Hf O O O O O O Hf Hf Hf O Hf O O O Hf Hf Hf O O O O Hf Hf O Tb Tb O O O O Rb O Tb O Rb Tb Rb Rb O O", "tags": "1110011010111111010010010010010001010111011110111000001101001110101001011121111211222112221122121211212122222221122212121212111222121121211211121111111111111111", "positions_angstrom": [[2.956, 5.929, 12.681], [9.475, 8.021, 11.5], [1.653, 4.38, 10.996], [1.158, 9.436, 7.097], [10.282, 9.322, 7.904], [7.425, 4.929, 11.367], [1.493, 10.162, 11.781], [3.871, 9.848, 6.412], [1.579, 4.978, 12.551], [7.702, 5.45, 6.363], [3.404, 0.402, 9.195], [4.123, 6.942, 10.545], [0.182, 6.274, 9.84], [8.163, 7.645, 12.41], [1.729, 7.727, 11.149], [7.301, 3.76, 14.827], [6.388, 6.367, 6.164], [10.024, 1.046, 11.19], [8.786, 3.986, 8.756], [4.925, 8.612, 6.242], [10.404, 3.98, 8.94], [4.45, 1.598, 8.733], [5.206, 7.167, 6.925], [7.418, 0.554, 11.458], [5.641, 7.363, 8.49], [8.546, 9.056, 5.324], [3.146, 7.245, 11.76], [4.771, 2.083, 7.22], [7.656, 3.997, 5.629], [1.029, 4.904, 9.567], [1.164, 9.407, 5.486], [3.706, 4.853, 7.82], [9.131, 0.048, 5.727], [4.795, 4.899, 9.026], [3.899, 6.18, 6.884], [8.245, 4.03, 10.288], [9.299, 10.493, 7.356], [7.136, 2.908, 13.494], [6.027, 4.051, 18.241], [6.798, 8.319, 12.076], [9.624, 7.906, 7.443], [8.152, 9.461, 14.684], [6.572, 9.644, 14.686], [8.733, 0.954, 12.229], [3.628, 8.574, 12.571], [0.422, 7.996, 5.078], [1.877, 0.934, 9.554], [6.563, 5.975, 10.533], [5.3, 6.324, 9.662], [3.931, 3.467, 6.988], [6.352, 2.299, 7.088], [4.395, 0.877, 6.177], [0.125, 0.099, 5.02], [2.744, 9.601, 5.227], [8.531, 7.923, 14.027], [0.685, 0.198, 10.463], [9.46, 7.758, 5.807], [8.947, 10.425, 13.56], [7.792, 2.586, 6.434], [8.871, 6.288, 5.587], [6.566, 3.946, 12.289], [8.62, 2.423, 12.948], [8.139, 5.958, 12.45], [8.246, 1.367, 5.444], [3.075, 10.057, 12.054], [8.867, 2.793, 7.645], [0.342, 6.046, 12.504], [2.251, 5.004, 8.519], [7.91, 5.144, 7.969], [0.252, 7.079, 11.24], [3.472, 9.816, 8.0], [0.074, 9.547, 9.483], [1.94, 2.522, 18.424], [3.265, 7.759, 18.355], [1.529, 9.532, 23.977], [3.263, 4.302, 18.357], [0.723, 7.738, 18.369], [8.503, 2.54, 20.38], [5.98, 8.724, 18.962], [6.772, 6.033, 23.98], [3.474, 9.578, 20.283], [6.04, 1.777, 13.595], [1.844, 7.781, 22.16], [9.587, 9.536, 23.927], [9.583, 6.04, 23.935], [8.75, 9.422, 16.183], [0.516, 2.582, 20.03], [5.624, 0.784, 23.549], [4.374, 4.291, 21.967], [8.216, 6.037, 22.458], [0.707, 4.332, 18.183], [4.529, 7.742, 19.864], [4.374, 0.784, 21.962], [7.099, 4.286, 22.164], [7.256, 5.856, 18.435], [7.098, 0.785, 22.164], [3.264, 6.006, 20.323], [4.33, 6.044, 23.925], [8.484, 6.033, 20.297], [0.796, 0.791, 18.283], [5.628, 4.285, 23.552], [4.554, 0.858, 19.793], [7.098, 7.785, 22.167], [4.631, 4.262, 19.8], [1.847, 0.784, 22.16], [9.626, 0.785, 21.974], [9.586, 2.535, 23.929], [6.773, 9.535, 23.98], [1.844, 4.287, 22.154], [2.962, 9.533, 22.444], [4.331, 9.536, 23.917], [9.986, 0.803, 19.843], [1.95, 9.588, 18.381], [0.381, 0.783, 23.555], [9.625, 4.287, 21.975], [5.623, 7.784, 23.552], [8.626, 0.934, 18.323], [0.382, 4.284, 23.556], [8.448, 9.556, 20.182], [0.379, 7.782, 23.558], [0.531, 9.519, 20.036], [1.528, 6.03, 23.978], [5.741, 6.061, 19.759], [1.528, 2.537, 23.971], [8.506, 4.208, 18.35], [3.268, 2.483, 20.237], [7.24, 2.492, 18.824], [2.964, 6.035, 22.447], [8.214, 9.535, 22.456], [4.331, 2.536, 23.916], [9.907, 4.307, 19.837], [6.772, 2.535, 23.976], [6.135, 0.759, 18.4], [3.316, 0.789, 18.24], [8.216, 2.535, 22.454], [9.862, 7.736, 19.889], [2.963, 2.536, 22.442], [6.665, 6.425, 16.655], [5.778, 2.522, 20.226], [9.626, 7.782, 21.974], [0.537, 6.006, 20.094], [2.002, 6.007, 18.564], [7.616, 9.62, 18.292], [4.373, 7.783, 21.964], [5.872, 10.266, 12.729], [0.012, 7.775, 16.38], [1.52, 3.94, 13.715], [8.582, 7.708, 18.254], [9.679, 5.818, 15.742], [3.674, 0.554, 13.1], [4.16, 7.854, 15.759], [1.604, 9.285, 16.465], [0.884, 4.435, 15.852], [1.825, 6.216, 16.498], [4.124, 2.945, 11.589], [7.771, 5.82, 14.982], [4.707, 2.36, 15.998], [1.078, 0.853, 14.688], [3.912, 10.278, 10.618], [1.905, 2.653, 16.469]]}, "structure_after_r2SCAN": {"cell_angstrom": [10.5, 10.5, 29.0], "elements": "O O O O Si Si O Si Si Si Si O O Si O O O O Si O O O Si O O O Si Si O Si Si Si Si O O O O Si O O O Si O Si O O O O Si O O O O O O Si Si O Si O O O O O Si O O O O Si O O Hf O O O O O O O O O O O O O O Hf O Hf O Hf O O Hf O O O O O Hf Hf O Hf O O O O O Hf O Hf Hf Hf O Hf O Hf O Hf O O O O O O Hf Hf Hf O Hf O O O Hf Hf Hf O O O O Hf Hf O Tb Tb O O O O Rb O Tb O Rb Tb Rb Rb O O", "tags": "1110011010111111010010010010010001010111011110111000001101001110101001011121111211222112221122121211212122222221122212121212111222121121211211121111111111111111", "positions_angstrom": [[3.006, 5.89, 12.685], [9.532, 8.009, 11.466], [1.683, 4.338, 10.989], [1.158, 9.436, 7.097], [10.282, 9.322, 7.904], [7.495, 4.968, 11.377], [1.669, 10.15, 11.755], [3.871, 9.848, 6.412], [1.65, 4.914, 12.549], [7.702, 5.45, 6.363], [3.458, 0.387, 9.201], [4.141, 6.903, 10.541], [0.202, 6.237, 9.864], [8.278, 7.652, 12.464], [1.761, 7.679, 11.182], [7.784, 3.88, 14.76], [6.388, 6.367, 6.164], [10.194, 1.075, 11.135], [8.786, 3.986, 8.756], [4.925, 8.612, 6.242], [10.406, 3.974, 8.924], [4.45, 1.598, 8.733], [5.206, 7.167, 6.925], [7.687, 0.369, 11.68], [5.641, 7.363, 8.49], [8.546, 9.056, 5.324], [3.189, 7.215, 11.774], [4.771, 2.083, 7.22], [7.656, 3.997, 5.629], [1.044, 4.869, 9.576], [1.164, 9.407, 5.486], [3.706, 4.853, 7.82], [9.131, 0.048, 5.727], [4.831, 4.9, 8.997], [3.899, 6.18, 6.884], [8.254, 4.038, 10.278], [9.299, 10.493, 7.356], [7.426, 2.988, 13.492], [7.327, 4.081, 18.259], [6.848, 8.257, 12.332], [9.624, 7.906, 7.443], [8.793, 9.488, 14.714], [7.238, 9.814, 14.866], [9.033, 0.929, 12.291], [3.705, 8.523, 12.576], [0.422, 7.996, 5.078], [1.95, 0.934, 9.532], [6.592, 5.995, 10.556], [5.329, 6.31, 9.663], [3.931, 3.467, 6.988], [6.352, 2.299, 7.088], [4.395, 0.877, 6.177], [0.125, 0.099, 5.02], [2.744, 9.601, 5.227], [8.901, 7.938, 13.993], [0.816, 0.167, 10.455], [9.46, 7.758, 5.807], [9.528, 10.478, 13.588], [7.792, 2.586, 6.434], [8.871, 6.288, 5.587], [6.706, 3.96, 12.323], [8.844, 2.443, 12.868], [8.281, 5.97, 12.42], [8.246, 1.367, 5.444], [3.257, 10.024, 12.034], [8.867, 2.793, 7.645], [0.392, 5.972, 12.529], [2.251, 5.004, 8.519], [7.91, 5.144, 7.969], [0.29, 7.029, 11.267], [3.472, 9.816, 8.0], [0.14, 9.54, 9.473], [3.21, 2.547, 18.423], [4.553, 7.777, 18.326], [2.876, 9.555, 23.976], [4.55, 4.323, 18.345], [2.029, 7.749, 18.4], [9.817, 2.559, 20.368], [7.301, 8.638, 18.907], [8.118, 6.057, 23.979], [4.807, 9.591, 20.278], [6.33, 1.864, 13.702], [3.19, 7.805, 22.16], [10.934, 9.56, 23.927], [10.93, 6.064, 23.934], [9.618, 9.41, 16.106], [1.816, 2.603, 20.017], [6.971, 0.807, 23.548], [5.721, 4.314, 21.966], [9.563, 6.06, 22.457], [1.976, 4.363, 18.187], [5.816, 7.756, 19.851], [5.72, 0.807, 21.961], [8.446, 4.309, 22.164], [8.544, 5.879, 18.452], [8.445, 0.808, 22.163], [4.567, 6.033, 20.305], [5.676, 6.067, 23.924], [9.793, 6.073, 20.272], [2.053, 0.826, 18.249], [6.974, 4.309, 23.551], [5.822, 0.894, 19.817], [8.444, 7.809, 22.166], [5.924, 4.292, 19.8], [3.194, 0.807, 22.159], [10.973, 0.808, 21.973], [10.932, 2.558, 23.928], [8.119, 9.559, 23.979], [3.191, 4.311, 22.154], [4.308, 9.556, 22.443], [5.677, 9.56, 23.916], [11.268, 0.826, 19.825], [3.216, 9.606, 18.36], [1.728, 0.807, 23.554], [10.972, 4.311, 21.974], [6.97, 7.808, 23.552], [9.902, 0.961, 18.282], [1.729, 4.308, 23.555], [9.76, 9.578, 20.162], [1.726, 7.806, 23.558], [1.849, 9.562, 20.02], [2.875, 6.053, 23.978], [7.036, 6.072, 19.78], [2.875, 2.56, 23.97], [9.797, 4.228, 18.339], [4.564, 2.52, 20.228], [8.527, 2.508, 18.848], [4.311, 6.058, 22.446], [9.561, 9.559, 22.455], [5.678, 2.559, 23.915], [11.2, 4.332, 19.842], [8.119, 2.558, 23.975], [7.412, 0.745, 18.471], [4.574, 0.805, 18.26], [9.563, 2.558, 22.454], [11.167, 7.772, 19.896], [4.31, 2.56, 22.441], [7.941, 6.439, 16.675], [7.073, 2.555, 20.234], [10.973, 7.805, 21.973], [1.846, 6.02, 20.107], [3.283, 6.031, 18.572], [8.865, 9.636, 18.271], [5.72, 7.807, 21.963], [6.126, 10.287, 13.03], [1.139, 7.776, 16.457], [1.733, 3.831, 13.675], [9.944, 7.754, 18.207], [10.81, 5.866, 15.688], [3.905, 0.505, 13.073], [5.319, 7.671, 15.727], [2.744, 9.303, 16.473], [2.025, 4.462, 15.889], [2.997, 6.239, 16.494], [4.203, 2.964, 11.896], [8.864, 5.754, 14.929], [5.899, 2.331, 16.294], [1.647, 0.889, 15.066], [4.017, 10.23, 10.572], [3.144, 2.693, 16.452]]}, "notes_on_the_results": {"known_limit": "Where our DFT code holds a lanthanide's 4f shell in the core, it uses pslibrary's PAW files with an added f projector. That projector was set by agreement with VASP, so a repeat in VASP isn't wholly independent. "}, "run_times": ["melt and quench of 2 cells with the learned potential PET-MAD, 64 runs (160 atoms): 2,003 to 4,885 s each on 4 vCPUs (AMD EPYC, Intel Xeon).", "r²SCAN relaxation in our DFT code, 125 runs (160 atoms): 117 to 984 s each on 16 vCPUs (AMD EPYC, Intel Xeon).", "HSE06 single point in our DFT code, 4 runs (160 atoms): 508 to 634 s each on 16 vCPUs (AMD EPYC)."]}